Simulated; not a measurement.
{"formula": "Nb7As4", "space_group": "C2/m", "property": "phonon-limited electrical resistivity", "method": {"name": "Harmonic phonons and their coupling to the electrons by linear response in PBEsol, without spin–orbit coupling, and then the Boltzmann equation, whose result our own script scales to the converged plasma energy", "program": "dft", "known_error": "In our tests on 16 compounds, which were without spin–orbit coupling, it gave 0.45 to 1.6 times the measured resistivities, and typically 0.75 times."}, "notes": ["The mesh of phonons stands for a supercell 12 Å wide. The electrons' smearing of 0.4 eV, with which the phonons were calculated, can hide a weak charge-density wave. For the sums over the Fermi surface, the phonons and their coupling were interpolated onto a much denser mesh.", "The resistivity that is given without an axis is the inverse of the conductivity's mean over directions, the mean free path is a mean too, and the plasma energy a root mean square.", "In our tests on 19 superconductors, which were without spin–orbit coupling, λ in PBEsol missed the value inferred from experiment by a factor of 1.4 on average.", "It's in PBEsol since the DFT code's linear response in r²SCAN, as we've set it up, could have outlasted the time that we give a run."], "caution": "Some of these results are doubtful; see the notes after them.", "structure": {"cell": {"a": 15.432, "b": 3.534, "c": 14.225, "beta": 104.82}, "sites": [["Nb", "2a", 0, 0, 0], ["Nb", "2d", 0, 0.5, 0.5], ["Nb", "4i", 0.0001, 0, 0.6616], ["Nb", "4i", 0.1789, 0, 0.5453], ["Nb", "4i", 0.1952, 0, 0.309], ["Nb", "4i", 0.2111, 0, 0.799], ["Nb", "4i", 0.334, 0, 0.0292], ["Nb", "4i", 0.4302, 0, 0.8267], ["As", "4i", 0.0637, 0, 0.848], ["As", "4i", 0.1736, 0, 0.1096], ["As", "4i", 0.3712, 0, 0.334], ["As", "4i", 0.3708, 0, 0.5984]], "relaxed_in": "r²SCAN", "starting_structure": "a calculated one from the Materials Project"}, "values": {"resistivity_300K_microohm_cm": 110, "principal_resistivity_300K_microohm_cm": [76, 130, 140], "directions_of_principal_resistivity": ["at 33° to a", "along b", "at 19° to c"], "resistivity_rise_300K_percent_per_K": 0.36, "resistivity_77K_microohm_cm": 16, "resistivity_of_8nm_wire_along_best_of_three_axes_300K_microohm_cm": 120, "current_weighted_mean_free_path_300K_nm": 2.2, "drude_lifetime_300K_fs": 7.2, "electronic_thermal_conductivity_by_wiedemann_franz_300K_W_per_m_K": 6.8, "plasma_energy_eV": 2.5, "principal_plasma_energy_eV": [2.1, 2.3, 3.0], "directions_of_principal_plasma_energy": ["at 19° to c", "along b", "at 34° to a"], "root_mean_square_fermi_speed_1e6_m_per_s": 0.26, "states_of_both_spins_at_fermi_level_per_eV_per_atom": 0.58, "electron_phonon_coupling_lambda": 0.58, "transport_electron_phonon_coupling": 0.58, "phonon_energy_below_which_half_of_the_transport_coupling_lies_meV": 16, "phonon_energy_below_which_half_of_the_resistivity_at_77K_lies_meV": 15}, "ground_state": {"method": "r²SCAN", "program": "dft", "energy_above_hull_meV_per_atom": 8, "magnetic_order": "none"}, "notes_on_the_results": {"notes": ["The values aren't for the structure given, but for the one to which it relaxes again in PBEsol, where its volume is 2.3% smaller.", "In μΩ cm, the resistivity is 1207 times the transport coupling, λ_tr, over the square of the plasma energy in eV, times 0.95 for how fully 300 K excites the phonons, and times 1.01 for the rest: the current favours the states that scatter least, and the bands change within kT of the Fermi level. The rise with temperature and the value at 77 K are by Ziman's formula, which at 77 K lay 10 to 80% above the full Boltzmann equation in our tests.", "The mean free path is so short that a real crystal's resistivity would begin to saturate, below the value given. The wire is a square one along a, the best of three directions at right angles, whose walls scatter every electron diffusely. Wires in other directions may differ: in our two tests on cubic metals, they gave up to 7% more in NiAl, and about twice as much in ReO₃.", "The mean free path isn't scaled to the converged plasma energy, and its convergence with the mesh for the Fermi surface wasn't checked. With an eighth of the points on the mesh for the Fermi surface, the resistivity comes out within 1%, and the wire's differs by under 1%. The density of states on the mesh for the Fermi surface is 4% below the converged one, so λ is probably about as much too low. The figure that is given for the states at the Fermi level is the converged one, and not the mesh's. The phonons' own mesh wasn't refined. The phonons were calculated directly at none of the wavevectors that would double the primitive cell, so an instability there could be missed."]}, "run_times": {"this_property": ["PBEsol single point (22 atoms, 40 k-points): 24 s on 4 vCPUs (Intel Xeon).", "PBEsol single point (22 atoms, 300 k-points): 14 s on 16 vCPUs (AMD EPYC).", "PBEsol relaxation (22 atoms, 144 k-points, 6 steps): 21 s on 16 vCPUs (AMD EPYC).", "PBEsol DFPT electron–phonon coupling with its ground state, Boltzmann resistivity and Eliashberg equations (22 atoms, 135 k-points, 5-point q-mesh, 2,560-point fine k- and q-mesh): 4.4 h on 60 vCPUs (Intel Xeon).", "Together these used 263 vCPU-hours."]}}